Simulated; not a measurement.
{"formula": "Hf3Nb2Ga3", "space_group": "P6_3/mcm", "property": "electric field gradients and quadrupole couplings", "method": {"name": "r²SCAN", "program": "dft", "known_error": "In our tests on 74 crystals, 83 quadrupole couplings of various elements lay typically 10% from the measured ones, and within 25% four times in five, though small ones can be far off."}, "notes": ["The gradients are for atoms at rest. Vzz is the tensor's principal value of largest size. A coupling is the size of eQVzz/h, for the isotope's tabulated quadrupole moment Q (Stone, IAEA, INDC(NDS)-0833, 2021).", "Spin–orbit coupling is left out, which can move the gradients at and beside Hf. In our tests it moved some heavy elements' by next to nothing, and Bi's in Bi₂Se₃ by over half."], "caution": "Some of these results are doubtful; see the notes after them.", "values": {"sites": {"Hf": {"Vzz_1e21_V_per_m2": -12.9, "asymmetry": 0.45, "isotope": "177Hf", "quadrupole_coupling_size_MHz": 1055, "highest_NQR_line_MHz": 221}, "Nb": {"Vzz_1e21_V_per_m2": -3.43, "asymmetry": 0.0, "isotope": "93Nb", "quadrupole_coupling_size_MHz": 26.5, "highest_NQR_line_MHz": 4.42}, "Ga": {"Vzz_1e21_V_per_m2": 5.27, "asymmetry": 0.47, "Vzz_axis": "along c", "isotope": "69Ga", "quadrupole_coupling_size_MHz": 21.8, "highest_NQR_line_MHz": 11.3}}}, "structure": {"cell": {"a": 7.9, "c": 5.437}, "sites": [["Hf", "6g", 0.2472, 0, 0.25], ["Nb", "4d", "1/3", "2/3", 0], ["Ga", "6g", 0.6039, 0, 0.25]], "relaxed_in": "r²SCAN", "starting_structure": "a measured one from the Crystallography Open Database"}, "ground_state": {"method": "r²SCAN", "program": "dft", "energy_above_hull_meV_per_atom": 0, "magnetic_order": "none"}, "notes_on_the_results": {"notes": ["By Löwdin's projections, Ga's p orbital along the axis of Vzz holds 0.81 electrons, and the two across it 0.91 each on average. These counts move charge from anions to cations, so they compare only between sites with like neighbours, and to about 0.03 electron. In our tests an imbalance of under 0.2 electron followed the gradient poorly.", "At Hf and Nb, a coarser mesh of k-points may change the gradient by up to a quarter, or by 0.04 × 10²¹ V/m² where it is small."]}, "run_times": {"this_property": ["r²SCAN single point with electric field gradients (16 atoms, 768 k-points): 23 s on 16 vCPUs (AMD EPYC).", "r²SCAN single point with electric field gradients (16 atoms, 441 k-points): 26 s on 4 vCPUs (AMD EPYC).", "r²SCAN single point (16 atoms, 441 k-points): 39 s on 4 vCPUs (AMD EPYC).", "Together these used 10 vCPU-minutes."]}}